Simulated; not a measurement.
{"film": "amorphous SiO₂ with one OH group to six Si", "gas": "Kr", "method": "Plane-wave PAW DFT in VASP 6.6.1, at Γ, in fixed periodic cells with one neutral molecule or atom of the gas. The learned potential PET-MAD-S 1.6, with D3, proposed the sites and paths, and chose the optimiser's steps. Any structure here was then relaxed on r²SCAN+rVV10's own forces, with a cutoff of 400 eV and VASP's standard PAW datasets for most non-metals. Those settings also gave the vibrations, and leave multiple bonds such as N₂'s about 1% too long. Energies are single points at those structures, with more accurate datasets and a cutoff of 600 eV, in r²SCAN+rVV10, rev-vdW-DF2, PBE0-D3(BJ) and r²SCAN. The last lacks long-range dispersion, and any of them may prefer another site or path than the first's. Spin is assumed to be absent. Energies have no zero-point or thermal term, unless they say so.", "cells": "The film is modelled by 5 periodic cells, with no surface, which were chosen from 12 for a low energy and a wide gap. Each was built from chosen groups, with no dangling bond, by Wooten, Winer and Weaire's bond switching on our own rough springs, at a chosen 2.15 g/cm³, so its chemistry is assumed, and a deposited film has more defects. The learned potential PET-MAD-S 1.6 then relaxed each, with or without a brief anneal, and kept whichever of 60 or more local disturbances lowered it, and r²SCAN+rVV10 relaxed it to zero stress. This case tried 5 of them, with their atoms relaxed again in VASP.", "check_against_measurements": "This case has no verdict of its own. r²SCAN+rVV10's medians, with zero-point energy, were compared with measurements by marks that were set beforehand. Plain, melt-quenched amorphous SiO₂ passes, against silica glass. For He, Ne, H₂, O₂, Ar and N₂ the barriers to diffusion are off by 0.11 eV (14%) on average, and the permeabilities, at 200 to 1,000 °C, by a factor of 5. With Kr too, the permeabilities' activation energies are off by 0.16 eV (19%). Ar's barriers are too high, and O₂'s and N₂'s too low. SiO₂ of ordinary density that was built by bond switching is too open: its permeabilities are about 30 times too high, and their activation energies just miss their mark of 25%. A looser set of four barriers to diffusion, whose real films may differ from these cells, is off by 44%, and misses its mark of 35%. He's in amorphous ZrSiO₄ is within 1%, and water's is too low by under 10% in SiO₂ and by about a quarter in porous SiCOH, but H₂'s in hydrogenated carbon is six times too high. Against membranes that probably have pores or defects, with no mark, the activation energies of He and H₂ in SiC:H are six to eight times too high, and in the most methylated SiCOH, He's is about 20% too high and CO₂'s a third of the measured one. So a deposited film may pass a gas far more easily than these cells do.", "known_errors": "These are of the barrier to permeation in r²SCAN+rVV10, with percentages of the values' mean size. A case's cells scatter by 0.42 eV (37%) on average, as a standard deviation, so a median of five is itself rough. In cells of 22 films, nearly all of light elements, eight k-points or single points in a second code (our DFT code) each moved it by under 0.01 eV (under 1%) on average. Relaxing at the final settings moved it by 0.02 eV (1%), mostly through one cell that fell by a fifth. In the learned potential, eight copies of the cell with one molecule lowered it by 0.04 eV (3%) on average, and by up to 0.12 eV, in the 20 that converged. A harder search from another seed gave the same value, to 0.03 eV, in 24 of 28 cells, a lower one in two, a higher one in one, and no path in one. ", "film_alone": {"atoms_in_a_cell": {"Si": 36, "O": 75, "H": 6}, "density_g_per_cm3": 2.19, "median_gap_at_Γ_eV": {"r²SCAN+rVV10": 6.13, "rev-vdW-DF2": 5.36, "PBE0-D3(BJ)": 8.2, "r²SCAN": 6.26}}, "definitions": "A cell's path is the lowest that was found on which the gas can go on without end, in any one direction, through the periodic film. A window is a narrow place between two voids, and a top is a maximum of the energy along a path. The barrier to permeation is the highest top's energy minus the free gas's, and is negative where the whole path lies below that. The barrier to diffusion is that top's energy minus the cell's lowest site's, for a gas that has come to equilibrium among the sites. The gas has to stay whole, with no new covalent bond, though it may bind to a metal's ion, and H₂O, NH₃, HF and H₂ to any cation. Nothing here includes pinholes, cracks, grain boundaries, pores wider than a cell or transport after a reaction, any of which can carry far more in a real film. The potential searched the windows, dropping any hop in which the gas reacts, and it alone shows that a path joins up. DFT converged those of its tops that could be the highest, and their rivals, and then relaxed to both sides of the highest. A ring is a loop of the film's bonds at that top. The gas is followed in straight lines from the top to the minima on both sides, and may cross the smallest ring well before or after the top, which counts only if that ring is still whole. A larger ring is also named if one was found around the gas at the top. A top's lowest vibration is taken for the one along the path, and is left out. The gas's vibrations are harmonic, with the film held. One whose force constant is negative or under 0.05 eV/Å² is listed as soft, and is raised to that wherever it's used. The film's strain energy is that of its atoms as they stand, with the gas taken away, minus the relaxed film's. Two of the film's atoms count as bonded up to 0.33 Å beyond their covalent radii's sum, but not a metal to a metal, Si or Ge, nor two cations that only share an edge. A bond is listed as broken or made only if their distance also changes by more than 0.5 Å.", "cells_with_a_value": 5, "median_barrier_to_permeation_eV": {"r²SCAN+rVV10": 1.34, "rev-vdW-DF2": 1.4, "PBE0-D3(BJ)": 1.42, "r²SCAN": 1.62}, "methods_with_dispersion_agree_on_that": {"on_the_sign": true, "spread_eV": 0.08, "as_a_percent_of_r²SCAN+rVV10's": 6}, "median_barrier_to_diffusion_eV": {"r²SCAN+rVV10": 1.67, "rev-vdW-DF2": 1.73, "PBE0-D3(BJ)": 1.77, "r²SCAN": 1.73}, "r²SCAN+rVV10's_medians_with_the_gas's_zero-point_energy_eV": {"permeation": 1.35, "diffusion": 1.68}, "rough_permeability": {"about": "By transition-state theory at each cell's highest top alone: (kT/h) × (q_top/q_gas) × exp(−E/kT) × L²/(3V) ÷ RT. E is the barrier to permeation with no zero-point energy, L the path's repeat and V the cell's volume. q_top is the partition function of the gas's vibrations there, less the lowest, and q_gas the free ideal gas's in a unit volume, both from the bottoms of their wells. Every method takes r²SCAN+rVV10's vibrations. For a dilute gas, the flux through a film is this times the difference in pressure, divided by the thickness. It leaves out other paths and tops, tunnelling, the film's own motion and any change in the film on heating. It's therefore uncertain by a power of ten at best, and by many where the barrier is high, the film is cold or the cells differ. At 25 °C the median cell's lowest site would be half full at about 1e5 Pa, above which the gas isn't dilute and this may not hold.", "median_log10_of_mol_per_m_s_Pa": {"25 °C": {"r²SCAN+rVV10": -37.3, "rev-vdW-DF2": -38.4, "PBE0-D3(BJ)": -38.7, "r²SCAN": -42.2}, "200 °C": {"r²SCAN+rVV10": -28.8, "rev-vdW-DF2": -29.5, "PBE0-D3(BJ)": -29.7, "r²SCAN": -31.9}, "400 °C": {"r²SCAN+rVV10": -24.5, "rev-vdW-DF2": -25.0, "PBE0-D3(BJ)": -25.2, "r²SCAN": -26.7}}, "r²SCAN+rVV10's_in_each_cell": {"25 °C": [-52.2, -25.2, -45.2, -37.3, -30.7], "200 °C": [-38.2, -21.2, -33.8, -28.8, -24.6], "400 °C": [-31.1, -19.1, -28.0, -24.5, -21.4]}}, "by_cell": {"cell 1": {"search": "The potential tried 73 windows and relaxed 26 hops among 29 sites, in 18,649 force calls. The path repeats after 12.0 Å. DFT was run at 1 of its 4 tops, and at 2 of rival paths.", "highest_top": {"energy_above_the_free_gas_eV": {"r²SCAN+rVV10": 2.22, "rev-vdW-DF2": 2.23, "PBE0-D3(BJ)": 2.33, "r²SCAN": 2.53}, "r²SCAN+rVV10": {"it_is": "a converged saddle", "zero-point_energy_above_the_free_gas's_eV": 0.02, "gas's_wavenumbers_per_cm": [110, 170], "nearest_contacts_Å": "Kr···H 2.52, Kr···H 2.66, Kr···O 2.76, Kr···O 2.90, Kr···O 2.93, Kr···O 2.94", "gas's_Bader_charge": 0.02, "from_its_centre_to_the_untouched_film's_nearest_atom_Å": 0.55, "film's_largest_move_Å": "H 2.07", "film's_strain_energy_eV": 1.61, "film's_bonds_changed": "none", "film's_atoms_within_4_Å_of_that_centre": "H -2.22 -0.22 -1.17; H 1.55 2.14 0.27; O -2.34 -1.15 -0.91; O 2.31 1.75 -0.18; O -0.55 0.44 2.84; O 2.70 -0.87 -0.77; O -2.61 1.33 0.44; Si 2.93 0.33 0.32; O 0.80 -1.47 -2.60; O 2.47 0.03 1.86; O -2.30 -1.20 1.95; O -0.02 2.79 1.77; H -2.44 2.29 0.54; Si -2.97 -1.55 0.53; Si 2.40 -1.21 -2.34; O -0.61 -3.29 -1.29; Si -0.05 1.94 3.15; Si -2.00 -0.16 3.13; Si -0.37 -2.59 -2.74"}}, "barrier_to_diffusion_eV": {"r²SCAN+rVV10": 2.51, "rev-vdW-DF2": 2.5, "PBE0-D3(BJ)": 2.62, "r²SCAN": 2.58}, "the_step_across_that_top_in_r²SCAN+rVV10": {"gas's_move_Å": 6.6, "film's_largest_move_Å": 1.0, "smallest_ring_found_that_the_gas_passes_through": "Si₈O₈", "larger_ring_found_around_the_gas_at_the_top": "Si₁₀O₁₀", "top_above_the_minima_on_its_two_sides,_at_the_relaxations'_settings_eV": [2.22, 1.98]}}, "cell 2": {"search": "The potential tried 72 windows and relaxed 34 hops among 27 sites, in 17,384 force calls. The path repeats after 11.9 Å. DFT was run at 3 of its 6 tops, and at 0 of rival paths.", "highest_top": {"energy_above_the_free_gas_eV": {"r²SCAN+rVV10": 0.63, "rev-vdW-DF2": 0.75, "PBE0-D3(BJ)": 0.69, "r²SCAN": 0.91}, "r²SCAN+rVV10": {"it_is": "a converged saddle", "zero-point_energy_above_the_free_gas's_eV": 0.02, "gas's_wavenumbers_per_cm": [100, 150], "nearest_contacts_Å": "Kr···O 2.83, Kr···O 2.92, Kr···H 2.94, Kr···O 3.05, Kr···O 3.06, Kr···O 3.10", "gas's_Bader_charge": 0.02, "from_its_centre_to_the_untouched_film's_nearest_atom_Å": 2.28, "film's_largest_move_Å": "O 0.95", "film's_strain_energy_eV": 0.4, "film's_bonds_changed": "none", "film's_atoms_within_4_Å_of_that_centre": "O 1.84 -0.39 -2.11; O -2.36 1.01 1.39; H -1.50 2.52 -0.27; O 2.73 -1.34 0.25; O -0.41 0.06 3.03; O -2.87 0.32 -1.12; O 0.23 1.72 -2.67; O 1.40 -1.70 2.50; Si -3.31 0.11 0.42; O -1.15 -2.35 2.20; Si 1.70 1.05 -2.81; Si -0.09 -1.52 3.10; Si -1.69 1.04 2.87; Si 2.97 -1.25 -1.35; O -3.15 -1.46 0.77; O -1.50 3.06 -1.07; Si 2.25 -2.43 1.35; O -1.53 -3.38 -0.24; Si -2.24 -2.75 1.10; Si -0.22 3.17 -2.06; O 1.40 -3.61 0.66"}}, "barrier_to_diffusion_eV": {"r²SCAN+rVV10": 1.0, "rev-vdW-DF2": 1.09, "PBE0-D3(BJ)": 1.06, "r²SCAN": 1.03}, "the_step_across_that_top_in_r²SCAN+rVV10": {"gas's_move_Å": 3.9, "film's_largest_move_Å": 0.9, "smallest_ring_found_that_the_gas_passes_through": "Si₁₀O₁₀", "larger_ring_found_around_the_gas_at_the_top": "Si₁₂O₁₂", "top_above_the_minima_on_its_two_sides,_at_the_relaxations'_settings_eV": [0.98, 0.05]}}, "cell 3": {"search": "The potential tried 74 windows and relaxed 25 hops among 32 sites, in 15,407 force calls. The path repeats after 12.2 Å. DFT was run at 2 of its 7 tops, and at 5 of rival paths.", "highest_top": {"energy_above_the_free_gas_eV": {"r²SCAN+rVV10": 1.81, "rev-vdW-DF2": 1.91, "PBE0-D3(BJ)": 1.88, "r²SCAN": 2.11}, "r²SCAN+rVV10": {"it_is": "a converged saddle", "zero-point_energy_above_the_free_gas's_eV": 0.02, "gas's_wavenumbers_per_cm": [110, 190], "nearest_contacts_Å": "Kr···O 2.74, Kr···O 2.78, Kr···O 2.81, Kr···O 2.84, Kr···O 2.97, Kr···Si 2.99", "gas's_Bader_charge": 0.02, "from_its_centre_to_the_untouched_film's_nearest_atom_Å": 2.09, "film's_largest_move_Å": "O 0.93", "film's_strain_energy_eV": 1.06, "film's_bonds_changed": "none", "film's_atoms_within_4_Å_of_that_centre": "O 2.74 -0.17 -0.06; O 1.44 0.96 -2.18; O -2.67 -0.84 0.26; O -2.17 1.79 0.41; O 1.59 -2.17 1.26; Si -2.70 0.49 1.17; O -1.78 0.28 2.50; O -1.00 -2.89 0.98; Si 2.83 0.64 -1.44; Si 2.97 -1.61 0.62; O -0.49 3.23 -1.24; Si -2.47 -2.44 0.42; Si 0.32 -2.92 1.93; Si -1.98 2.96 -0.67; Si 0.94 0.45 -3.63; O 1.41 -3.11 -1.94; O 0.92 -1.16 -3.66; O 0.00 -2.16 3.32"}}, "barrier_to_diffusion_eV": {"r²SCAN+rVV10": 2.05, "rev-vdW-DF2": 2.07, "PBE0-D3(BJ)": 2.06, "r²SCAN": 2.07}, "the_step_across_that_top_in_r²SCAN+rVV10": {"gas's_move_Å": 4.7, "film's_largest_move_Å": 0.8, "smallest_ring_found_that_the_gas_passes_through": "Si₉O₉", "top_above_the_minima_on_its_two_sides,_at_the_relaxations'_settings_eV": [2.06, 0.52]}}, "cell 4": {"search": "The potential tried 71 windows and relaxed 10 hops among 25 sites, in 8,560 force calls. The path repeats after 11.6 Å. DFT was run at 1 of its 6 tops, and at 0 of rival paths.", "highest_top": {"energy_above_the_free_gas_eV": {"r²SCAN+rVV10": 1.34, "rev-vdW-DF2": 1.4, "PBE0-D3(BJ)": 1.42, "r²SCAN": 1.62}, "r²SCAN+rVV10": {"it_is": "a converged saddle", "zero-point_energy_above_the_free_gas's_eV": 0.02, "gas's_wavenumbers_per_cm": [110, 180], "nearest_contacts_Å": "Kr···O 2.75, Kr···O 2.78, Kr···O 2.85, Kr···O 2.94, Kr···O 3.03, Kr···Si 3.03", "gas's_Bader_charge": 0.02, "from_its_centre_to_the_untouched_film's_nearest_atom_Å": 2.16, "film's_largest_move_Å": "O 0.75", "film's_strain_energy_eV": 0.67, "film's_bonds_changed": "none", "film's_atoms_within_4_Å_of_that_centre": "O -1.35 0.93 -2.21; O 1.08 1.97 -1.64; O 0.28 -0.86 2.71; O 0.45 -2.77 0.88; O -2.27 -0.97 1.76; Si 1.27 -1.90 1.98; O 2.52 -1.17 1.29; O 3.10 0.88 -0.28; O -3.20 0.53 -0.36; Si -0.19 1.97 -2.62; Si -1.29 -0.59 2.97; Si 2.67 1.67 -1.60; Si -3.40 -0.80 0.63; Si -2.93 0.63 -1.97; H -2.73 2.35 0.40; O -1.53 0.98 3.22; Si 3.70 -0.40 0.50; O -3.29 -2.12 -0.28; O 0.10 3.01 2.61"}}, "barrier_to_diffusion_eV": {"r²SCAN+rVV10": 1.67, "rev-vdW-DF2": 1.73, "PBE0-D3(BJ)": 1.77, "r²SCAN": 1.73}, "the_step_across_that_top_in_r²SCAN+rVV10": {"gas's_move_Å": 4.5, "film's_largest_move_Å": 0.6, "smallest_ring_found_that_the_gas_passes_through": "Si₇O₇", "top_above_the_minima_on_its_two_sides,_at_the_relaxations'_settings_eV": [0.36, 1.56]}}, "cell 5": {"search": "The potential tried 71 windows and relaxed 10 hops among 19 sites, in 8,365 force calls. The path repeats after 12.0 Å. DFT was run at 2 of its 6 tops, and at 0 of rival paths.", "highest_top": {"energy_above_the_free_gas_eV": {"r²SCAN+rVV10": 0.97, "rev-vdW-DF2": 1.0, "PBE0-D3(BJ)": 1.05, "r²SCAN": 1.28}, "r²SCAN+rVV10": {"zero-point_energy_above_the_free_gas's_eV": 0.01, "gas's_wavenumbers_per_cm": [60, 140], "nearest_contacts_Å": "Kr···H 2.74, Kr···O 2.89, Kr···O 2.94, Kr···O 3.02, Kr···O 3.09, Kr···Si 3.23", "gas's_Bader_charge": 0.02, "from_its_centre_to_the_untouched_film's_nearest_atom_Å": 0.87, "film's_largest_move_Å": "H 3.18", "film's_strain_energy_eV": 0.87, "film's_bonds_changed": "none", "film's_atoms_within_4_Å_of_that_centre": "H -0.25 2.71 0.28; O 2.25 -0.43 1.76; O -1.65 1.10 -2.16; O -2.27 -1.33 -1.48; O 0.45 1.39 2.72; Si -1.73 -0.43 -2.70; O -1.84 0.18 2.70; O 3.11 -0.86 -0.72; O -0.23 -0.82 -3.20; Si 1.77 0.50 3.00; Si 3.47 -0.23 0.73; H -2.25 -2.29 -1.60; O -0.75 3.53 0.37; O 2.20 0.26 -2.94; Si -1.06 1.46 3.28; O 3.61 1.38 0.57"}}, "barrier_to_diffusion_eV": {"r²SCAN+rVV10": 1.2, "rev-vdW-DF2": 1.14, "PBE0-D3(BJ)": 1.22, "r²SCAN": 1.23}, "the_step_across_that_top_in_r²SCAN+rVV10": {"gas's_move_Å": 5.8, "film's_largest_move_Å": 1.1, "smallest_ring_found_that_the_gas_passes_through": "Si₁₀O₁₀", "top_above_the_minima_on_its_two_sides,_at_the_relaxations'_settings_eV": [1.12, 0.52]}}}, "run_times": ["r²SCAN+rVV10 relaxation and vibrations of the free gas, in VASP (1 atoms): 47 s on 16 vCPUs (AMD EPYC).", "single points in r²SCAN+rVV10, then rev-vdW-DF2, then r²SCAN, then PBE0-D3(BJ), in VASP, 16 runs (1 to 118 atoms): 177 to 1,862 s each on 16 vCPUs (AMD EPYC, Intel Xeon).", "r²SCAN+rVV10 relaxation of the film alone, in VASP, 10 runs (117 atoms): 204 to 1,087 s each on 16 vCPUs (AMD EPYC, Intel Xeon).", "the search for sites and paths with the learned potential PET-MAD-S 1.6, 5 runs (118 atoms): 1,289 to 3,413 s each on 16 vCPUs (AMD EPYC).", "r²SCAN+rVV10 relaxation of the gas at a site, in VASP, 14 runs (118 atoms): 154 to 847 s each on 16 vCPUs (AMD EPYC, Intel Xeon).", "r²SCAN+rVV10 search for the saddle at a top, in VASP, 16 runs (118 atoms): 331 to 962 s each on 16 vCPUs (AMD EPYC, Intel Xeon).", "r²SCAN+rVV10 relaxations from both sides of the highest top, in VASP, 5 runs (118 atoms): 1,231 to 2,331 s each on 16 vCPUs (AMD EPYC, Intel Xeon).", "single points in r²SCAN+rVV10, in VASP, 10 runs (117 atoms): 238 to 520 s each on 16 vCPUs (AMD EPYC, Intel Xeon).", "r²SCAN+rVV10 vibrations of the gas in the held film, in VASP, 10 runs (118 atoms): 396 to 1,147 s each on 16 vCPUs (AMD EPYC, Intel Xeon)."]}